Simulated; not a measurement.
{"subject": "SiGe with Be on 1.56% of the Ge sites (3.7×10²⁰ cm⁻³)", "series": ["Dopants on 1.56% of the Ge sites of SiGe (3.7×10²⁰ cm⁻³)", "Be on Ge in SiGe"], "host": {"name": "SiGe", "space_group": "F-43m", "conventional_vectors_ang": {"a": [5.547, 0.0, 0.0], "b": [0.0, 5.547, 0.0], "c": [0.0, 0.0, 5.547]}, "about": "Its lattice was relaxed beforehand in our DFT code, with r²SCAN. It's an ordered model of an alloy whose real crystals are usually disordered.", "conduction_edge_at": "0.83 of the way from Γ to X", "valence_edge_at": "Γ"}, "cell": {"about": "One neutral dopant in a periodic cell with the undoped lattice, so the dopants form an ordered array, all of them substitutional, with no pairs, clusters or compensating defects. It doesn't show whether so much can be dissolved, or how much of it would be active in a real sample. In particular, one neutral dopant can't form a negative DX centre by taking another's electron.", "formula": "Ge63Si64Be", "nearest_dopants_apart_ang": 15.7, "vectors_ang": [[0.0, 11.094, 11.094], [11.094, 0.0, 11.094], [11.094, 11.094, 0.0]]}, "structure": {"method": "r²SCAN in VASP 6.6.1 (our patched build), on a k-mesh of 3×3×3, through Γ, with our own optimiser. PBEsol first relaxed 6 starts with no symmetry in a cell of 64 atoms: the dopant on its site, with its neighbours moved out or in, with a bond broken in either of two ways, and shaken. r²SCAN then relaxed the lowest few there, each with the symmetry that it nearly had, and the best once more with no symmetry and a bond stretched. The lowest, and up to three others that might be lower at this concentration, were then relaxed in this cell. A form with less symmetry is taken only if it's lower by about 0.03 eV. In r²SCAN, a dopant whose valence differs from the replaced atom's began with a moment, and unless one is given lost it, or was lower without it. A hybrid's own relaxation, which wasn't run, might trap a carrier that this leaves free.", "site": "Ge site, beside 4 Si", "point_group": "-43m", "keeps_the_site's_symmetry": true, "dopant's_move_ang": 0.0, "bonds_ang": ["Si 2.220", "Si 2.220", "Si 2.220", "Si 2.220"], "the_replaced_atom's_bonds_ang": ["Si 2.402", "Si 2.402", "Si 2.402", "Si 2.402"], "atoms_near_the_dopant_ang": ["Be 0.000 0.000 0.000", "Si 1.282 -1.282 -1.282", "Si -1.282 1.282 -1.282", "Si -1.282 -1.282 1.282", "Si 1.282 1.282 1.282", "Ge 2.740 2.740 0.029", "Ge -2.741 -2.741 0.029", "Ge 2.740 0.029 2.740", "Ge -0.029 -2.741 2.741", "Ge -2.741 0.029 -2.741", "Ge -0.029 2.740 -2.740", "Ge 0.029 2.740 2.740", "Ge -2.741 -0.029 2.741", "Ge -2.741 2.740 -0.029", "Ge 0.029 -2.741 -2.741", "Ge 2.740 -0.029 -2.740", "Ge 2.740 -2.741 -0.029"]}, "lattice_strain": {"method": "r²SCAN in VASP 6.6.1 (our patched build): the doped cell's stress, less the undoped cell's and corrected for the plane waves' cutoff and the forces left on its atoms, over the host's stiffness. This is the strain that would free the cell, to first order, averaged over the dopant's orientations. It includes the free carriers' own effect. The bands below are at the undoped lattice, and the gap's further change is the undoped host's under this strain, in r²SCAN.", "known_error": "Against measured lattices, for 17 dopants in Si, Ge, diamond, GaAs, GaSb and two oxides, the median error in the strain over the dopants' density was 0.25 Å³, or 9%, with every sign right, which passed our check. In those oxides, Nb's in SrTiO₃ was 1% too large, and Sn's in In₂O₃ 37% too small. It has no layered host.", "mean_linear_strain_percent": -0.121, "linear_strain_over_the_dopants'_density_ang3": -3.3, "gap's_further_change_eV": -0.006}, "bands": {"method": "Each method is a self-consistent run in VASP 6.6.1 (our patched build) on the structure above, with a Gaussian smearing of 0.08 eV and no spin–orbit coupling. Our own script unfolds its orbitals by projecting them on the host's Bloch states. A doped cell's band edge is where most of the weight of the host's edge state has gone, so the dopant's own states may lie in the gap beyond it. Where the dopant splits degenerate states, an edge or valley is the mean of those that fold onto one k-point of the cell. Changes are from the same cell with no dopant, and an edge's own shift is against the mean potential at the cores of the host's atoms beyond the dopant's neighbours. A share on an atom is that of the weight within all the atoms' spheres. Carriers count as free where over half of their orbital (or 35%, if that gives a whole number of them) lies on the host's few states nearest the edge, or nearly all on its nearest dozen, and the edge itself holds some. Two filled orbitals that share one such state evenly count as one. The plane waves reach 330 eV, with the PAW files Be_GW, Ge_GW and Si_GW. The undoped host's Fermi surface for that many carriers comes from fine k-meshes of its primitive cell, in the same method, at 0 K, and gives the rigid bands' values. The unfolded band's shift and slope at 4 pairs of k-points then give the values with the dopant, and those with the same carriers in a uniform background in its place. Those points lie away from the array's Bragg planes, on HSE06's surface for the nearest of 0.5, 1, 2 or 3 carriers in the cell. An ordered array also slows an orbital just by mixing in the host's states that it folds nearby, as a random alloy wouldn't. So the slope is divided by that which the same mixture of up to 14 of the nearest would have in the rigid bands. The Fermi level and the edges keep the array's repulsion between those states, except among nearly level ones, whose mean is taken. The optical mass is ne²/ε₀ωp², with ωp unscreened, so a measured plasma edge lies lower by about √ε∞. It has no enhancement by phonons. None of these functionals has the carriers' dynamical screening, which narrows a real doped crystal's gap, and only the hybrid has part of their exchange. The array folds host states near the valence edge onto each other, and the dopant's self-consistent potential mixes them. The scattering potential is the root-mean-square matrix element between those that first become nearly level, about 0.26 eV from the edge and 0.49 Å⁻¹ apart, times the cell's volume. Where a second band is nearly level at the same wavevector, the mean includes the element with it too, which may be zero by symmetry. In the Born approximation the rate of scattering between them goes as its square. It isn't a mobility, and says nothing of scattering between other states. It's left out where the dopant mixes them strongly with further levels.", "known_error": "The masses missed our check against measured plasma energies: for 10 pairs of host and dopant, HSE06's median error was 32%, and the meta-GGAs' 19 to 34%. In HSE06, Mo in In₂O₃ got no mass, and counts as a miss. P in Ge was within 1%, Sn in In₂O₃ about 10% too light, C in GaAs 45% too heavy, and Nb in SrTiO₃ 65% too light. Two labs' masses for Al in ZnO themselves differ by a factor of 1.8. The rise of the absorption edge, or of the Fermi level over the valence edge, missed our check: for 10 donors in oxides and GaN, HSE06's was always above the measured one, by a median of 0.24 eV, or 82%, and the meta-GGAs' by 0.23 to 0.29 eV. It had the right order in 39 of the 41 pairs of one lab's samples that differ by over 0.05 eV. The gap's narrowing by carriers missed our check: for Si in β-Ga₂O₃ and Zn in GaAs, HSE06 gave only about 12% of that inferred from measurements, and the meta-GGAs about 5%. In our tests on F in ZnO and Al in Si, a cutoff of 620 eV with finer grids moved the meta-GGAs' change of gap, Fermi level and mass by at most 1%. For Al in 54 atoms of Si, a finer k-mesh moved HSE06's by 3%, 1% and under 1%. The array's shape matters. For 147 dopants in two shapes of cell, scaled to one concentration, r²SCAN's change of gap differed by a median of 0.012 eV (28% of it), and for one in ten by over 0.04 eV, or more than its own size. Between two shapes of cell, for 120 donors and acceptors in r²SCAN, the dopant's effect on the Fermi level differed by a median of 0.006 eV (2% of its depth), and for one in ten by over 0.04 eV (9%). Its effect on the mass differed by under 4% of the mass for nine in ten.", "r²SCAN, a meta-GGA": {"k_mesh": "5×5×5, through Γ", "spin": "It was run without spin.", "outcome": "Each dopant gives 2 free holes to the host's valence band, or 7.3×10²⁰ cm⁻³.", "undoped_gap_eV": 0.774, "gap_change_eV": -0.065, "conduction_edge": {"shift_eV": 0.044, "weight_kept_percent": 99, "on_the_dopant_percent": 0.1}, "valence_edge": {"shift_eV": 0.109, "weight_kept_percent": 94, "on_the_dopant_percent": 2.5}, "next_valleys": [{"band": "conduction", "at": "L", "from_the_edge_when_undoped_eV": 0.421, "change_eV": -0.003}], "free_holes": {"with_the_dopant": {"fermi_level_below_the_valence_edge_eV": 0.272, "fermi_level_below_the_conduction_edge_eV": 0.98, "optical_mass_in_electron_masses": 0.321, "unscreened_plasma_energy_eV": 1.77}, "undoped_in_a_uniform_background": {"gap_change_eV": 0.016, "fermi_level_below_the_valence_edge_eV": 0.295, "optical_mass_in_electron_masses": 0.313, "unscreened_plasma_energy_eV": 1.8}, "undoped_with_rigid_bands": {"fermi_level_below_the_valence_edge_eV": 0.296, "optical_mass_in_electron_masses": 0.312, "unscreened_plasma_energy_eV": 1.8, "states_at_the_fermi_level_per_eV_cm3": 4e+21}, "rigid_bands'_change_with_spin_orbit_coupling": {"fermi_level's_depth_eV": 0.055, "optical_mass_percent": 9}}, "band_at_the_fermi_surface": {"slope_over_the_undoped_band's": 0.97, "at_each_pair_of_k_points": [0.92, 0.99, 0.98, 0.98], "with_only_the_seven_nearest_put_down_to_the_array": 0.96, "with_the_array's_own_slowing": 0.83, "weight_kept_percent": 78, "on_the_dopant_percent": 3.8, "mostly_in_its_shell": "p", "on_the_replaced_atom_when_undoped_percent": 0.9}, "scattering_potential_for_holes_eV_ang3": 70.0}, "TASK, a meta-GGA made for band gaps": {"k_mesh": "5×5×5, through Γ", "spin": "It was run without spin.", "outcome": "Each dopant gives 2 free holes to the host's valence band, or 7.3×10²⁰ cm⁻³.", "undoped_gap_eV": 1.105, "gap_change_eV": -0.08, "conduction_edge": {"shift_eV": 0.046, "weight_kept_percent": 99, "on_the_dopant_percent": 0.1}, "valence_edge": {"shift_eV": 0.126, "weight_kept_percent": 93, "on_the_dopant_percent": 2.4}, "next_valleys": [{"band": "conduction", "at": "L", "from_the_edge_when_undoped_eV": 0.541, "change_eV": -0.004}], "free_holes": {"with_the_dopant": {"fermi_level_below_the_valence_edge_eV": 0.3, "fermi_level_below_the_conduction_edge_eV": 1.326, "optical_mass_in_electron_masses": 0.299, "unscreened_plasma_energy_eV": 1.84}, "undoped_in_a_uniform_background": {"gap_change_eV": 0.018, "fermi_level_below_the_valence_edge_eV": 0.329, "optical_mass_in_electron_masses": 0.289, "unscreened_plasma_energy_eV": 1.87}, "undoped_with_rigid_bands": {"fermi_level_below_the_valence_edge_eV": 0.329, "optical_mass_in_electron_masses": 0.289, "unscreened_plasma_energy_eV": 1.87, "states_at_the_fermi_level_per_eV_cm3": 3.6e+21}}, "band_at_the_fermi_surface": {"slope_over_the_undoped_band's": 0.97, "at_each_pair_of_k_points": [0.91, 0.98, 0.97, 0.98], "with_only_the_seven_nearest_put_down_to_the_array": 0.96, "with_the_array's_own_slowing": 0.81, "weight_kept_percent": 76, "on_the_dopant_percent": 3.9, "mostly_in_its_shell": "p", "on_the_replaced_atom_when_undoped_percent": 1.0}, "scattering_potential_for_holes_eV_ang3": 72.0}, "LAK, a meta-GGA made for gaps and bonding": {"k_mesh": "5×5×5, through Γ", "spin": "It was run without spin.", "outcome": "Each dopant gives 2 free holes to the host's valence band, or 7.3×10²⁰ cm⁻³.", "undoped_gap_eV": 1.111, "gap_change_eV": -0.074, "conduction_edge": {"shift_eV": 0.047, "weight_kept_percent": 99, "on_the_dopant_percent": 0.1}, "valence_edge": {"shift_eV": 0.121, "weight_kept_percent": 92, "on_the_dopant_percent": 2.8, "split_between": [{"shift_eV": -0.512, "weight_percent": 7}, {"shift_eV": 0.121, "weight_percent": 92}]}, "next_valleys": [{"band": "conduction", "at": "L", "from_the_edge_when_undoped_eV": 0.451, "change_eV": -0.005}], "free_holes": {"with_the_dopant": {"fermi_level_below_the_valence_edge_eV": 0.26, "fermi_level_below_the_conduction_edge_eV": 1.297, "optical_mass_in_electron_masses": 0.343, "unscreened_plasma_energy_eV": 1.72}, "undoped_in_a_uniform_background": {"gap_change_eV": 0.015, "fermi_level_below_the_valence_edge_eV": 0.289, "optical_mass_in_electron_masses": 0.33, "unscreened_plasma_energy_eV": 1.75}, "undoped_with_rigid_bands": {"fermi_level_below_the_valence_edge_eV": 0.289, "optical_mass_in_electron_masses": 0.329, "unscreened_plasma_energy_eV": 1.75, "states_at_the_fermi_level_per_eV_cm3": 4.1e+21}}, "band_at_the_fermi_surface": {"slope_over_the_undoped_band's": 0.96, "at_each_pair_of_k_points": [0.89, 0.98, 0.97, 0.97], "with_only_the_seven_nearest_put_down_to_the_array": 0.95, "with_the_array's_own_slowing": 0.78, "weight_kept_percent": 73, "on_the_dopant_percent": 4.4, "mostly_in_its_shell": "p", "on_the_replaced_atom_when_undoped_percent": 0.9}, "scattering_potential_for_holes_eV_ang3": 70.0}, "no_result": {"HSE06": "It wasn't run in this cell."}, "agreement": "The methods agree on the number of free carriers. At the undoped lattice the gap narrows in r²SCAN, TASK and LAK. Against the rigid bands', the optical mass changes by no more than 8% in r²SCAN, TASK and LAK."}, "run_times": ["PBEsol relaxation of a doped cell in VASP, 6 runs (64 atoms): 215 to 370 s each on 8 vCPUs (AMD EPYC, Intel Xeon).", "r²SCAN relaxation of a doped cell in VASP (64 atoms): 393 s on 16 vCPUs (AMD EPYC).", "r²SCAN relaxation of a doped cell in VASP, 2 runs (64 to 128 atoms): 598 to 785 s each on 32 vCPUs (Intel Xeon).", "r²SCAN bands of the doped cell in VASP (128 atoms): 1,834 s on 32 vCPUs (AMD EPYC).", "r²SCAN stress of the doped cell in VASP (128 atoms): 1,336 s on 32 vCPUs (AMD EPYC).", "r²SCAN stress of the undoped cell in VASP (128 atoms): 1,662 s on 32 vCPUs (AMD EPYC).", "r²SCAN bands of the undoped cell in VASP (128 atoms): 1,464 s on 32 vCPUs (AMD EPYC).", "r²SCAN bands of the undoped cell with carriers in a uniform background in VASP (128 atoms): 1,591 s on 32 vCPUs (AMD EPYC).", "TASK bands of the doped cell in VASP (128 atoms): 1,753 s on 32 vCPUs (Intel Xeon).", "TASK bands of the undoped cell in VASP (128 atoms): 1,194 s on 32 vCPUs (AMD EPYC).", "TASK bands of the undoped cell with carriers in a uniform background in VASP (128 atoms): 1,419 s on 32 vCPUs (AMD EPYC).", "LAK bands of the doped cell in VASP (128 atoms): 1,544 s on 32 vCPUs (AMD EPYC).", "LAK bands of the undoped cell in VASP (128 atoms): 1,753 s on 32 vCPUs (Intel Xeon).", "LAK bands of the undoped cell with carriers in a uniform background in VASP (128 atoms): 1,647 s on 32 vCPUs (AMD EPYC)."]}